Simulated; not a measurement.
{"formula": "Ba3CeSn2O9", "space_group": "P-3m1", "property": "refractive index and optical absorption", "method": {"name": "r²SCAN by independent particles, moved to HSE06's gap, without excitons, local fields, phonons or spin–orbit coupling", "program": "dft", "known_error": "In our tests on 54 crystals with direct gaps over 1.2 eV, it missed the refractive index measured below the gap by 3% on average, while Abbe numbers were about a quarter too high, and absorption near the edge was often only half the measured."}, "notes": ["r²SCAN misplaces the f levels of Ce, so the transitions from or to them are unreliable.", "The onsets share the error of HSE06's gap. In our three tests on gaps that end in an empty f level, HSE06 without spin–orbit coupling lay 0 to 1.1 eV above the measured optical gap.", "The remaining notes are on the crystal's structure and ground state.", "The gap in r²SCAN is typically 20 to 30% too narrow, by our tests."], "values": {"refractive_index_at_long_wavelengths": 2.0, "electronic_permittivity": 4.0, "refractive_index_at_589_nm": 2.04, "refractive_index_at_589_nm_by_polarisation": {"across c": 2.04, "along c": 2.05}, "birefringence_at_long_wavelengths": 0.004, "birefringence_at_589_nm": 0.004, "abbe_number": 31, "onset_of_direct_absorption_at_1_per_μm_eV": 4.25, "onset_above_band_gap_eV": 0.25, "onset_of_direct_absorption_at_10_per_μm_eV": 4.34, "direct_absorption_at_589_nm_per_μm": 0, "efficiency_of_an_ideal_solar_cell_0.5_μm_thick_by_direct_absorption_percent": 0.0}, "structure": {"cell": {"a": 5.977, "c": 7.363}, "sites": [["Ba", "1a", 0, 0, 0], ["Ba", "2d", "1/3", "2/3", 0.3253], ["Ce", "1b", 0, 0, 0.5], ["Sn", "2d", "1/3", "2/3", 0.8406], ["O", "3e", 0.5, 0, 0], ["O", "6i", 0.1724, 0.8276, 0.6777]], "relaxed_in": "r²SCAN", "starting_structure": "a calculated one from the Alexandria database"}, "ground_state": {"method": "r²SCAN", "program": "dft", "energy_above_hull_meV_per_atom": 1, "magnetic_order": "none"}, "notes_on_the_results": {"notes": ["Every transition is moved up by 1.40 eV, which makes the least direct gap 3.99 eV, as in HSE06. That is also its band gap.", "The transition across r²SCAN's least direct gap, at A, is forbidden or nearly so: its Kane energy 2|p|²/m is under 0.01 eV. The first transition at that point whose mean Kane energy is 1 eV or more lies 2.28 eV higher.", "Some polarisation reaches 1 per μm at 4.20 eV, and at 4.29 eV all of them do, a spread of 0.09 eV. By axis, it is first reached at 4.20 eV across c and 4.29 eV along c.", "Up to 11 eV, the mean ε₂, smoothed by 0.1 eV, has peaks of 2.5 at 5.5 eV, 2.2 at 7.0 eV, 6.0 at 8.6 eV and 5.2 at 9.4 eV."]}, "run_times": {"this_property": ["HSE06 single point with band energies (15 atoms, 48 k-points, bands at 4 k-points): 71 s on 16 vCPUs (AMD EPYC).", "r²SCAN single point with independent-particle optics (15 atoms, 100 k-points, 137 bands, k·p interpolation between the k-points): 33 s on 4 vCPUs (AMD EPYC).", "r²SCAN single point with independent-particle optics (15 atoms, 100 k-points, 1 k-point for the optics, 52 empty bands): 12 s on 4 vCPUs (AMD EPYC).", "Together these used 22 vCPU-minutes."]}}